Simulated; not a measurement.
{"formula": "ScF3", "space_group": "Pm-3m", "property": "the elastic constants, and the bulk, shear and Young's moduli", "method": {"name": "small strains, starting from the crystal as relaxed in r²SCAN+D3", "program": "our DFT code", "run_in": "r²SCAN+D3", "as_run": ["Our DFT code strained the relaxed crystal, in r²SCAN+D3."], "in_general": "The cell is strained slightly along each independent direction, its atoms are relaxed, and the elastic constants are read from the stresses, in the ground state's own method and magnetic order. The moduli are Hill's means for a dense polycrystal at 0 K. They say how a perfect crystal gives at first, and nothing of when it yields or breaks. Our DFT code, VASP or ABINIT gives the forces and stresses, and our own scripts fit the constants to them. Outside our DFT code they also relax the atoms, and they correct VASP's stress for its cutoff."}, "notes": ["Our DFT code strained the relaxed crystal, in r²SCAN+D3."], "caution": "Some of these results are doubtful; see the notes after them.", "structure": {"cell": {"a": 4.024}, "sites": [["Sc", "1a", 0, 0, 0], ["F", "3d", 0.5, 0, 0]], "relaxed_in": "r²SCAN+D3", "starting_structure": "a measured one from the Crystallography Open Database"}, "values": {"bulk_modulus_in_GPa": 100, "shear_modulus_in_GPa": 44, "Young's_modulus_in_GPa": 115}, "notes_on_the_results": {"notes": ["Elastic constants in GPa (atoms relaxed under strains of about 1%): C₁₁ = 262, C₁₂ = 18.6, C₄₄ = 18.7.", "A polycrystal, by Hill's mean: bulk modulus 99.7 GPa, shear modulus 44.1 GPa, Young's modulus 115 GPa, Poisson's ratio 0.31. The crystal is so anisotropic that the mean is only a rough guide, since Reuss's and Voigt's bounds put the shear modulus between 28.2 and 59.9 GPa."]}, "run_times": {"this_calculation": ["Our DFT code, r²SCAN+D3 relaxation in a fixed cell for the elastic constants, 2 runs (4 atoms, 7×7×7 k-mesh, 1 step): 5 s each on 4 vCPUs (Intel Xeon)."]}}